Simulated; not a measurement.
{"formula": "CsLiTl2Cl8", "space_group": "R32", "property": "spin–orbit splittings at the band edges", "method": {"name": "r²SCAN with spin–orbit coupling", "program": "dft", "known_error": "In our tests on 11 semiconductors with no atom heavier than tellurium, r²SCAN's split-off energies were typically 5% under the measured ones (in Carrier and Wei, arXiv:cond-mat/0403409), while its gaps are usually too narrow, and its spin splittings have had only one test against measurement (Sakano et al., arXiv:1205.3005)."}, "notes": ["The bands, and so the gap, were made self-consistent with spin–orbit coupling, with no atom moved.", "Coordinates of k are in the reciprocal axes of the conventional cell.", "The remaining notes are on the crystal's structure and ground state.", "The gap of a halide in r²SCAN+rVV10 is typically 25 to 35% too narrow, by our tests."], "structure": {"cell": {"a": 6.424, "c": 28.936}, "sites": [["Cs", "3a", 0, 0, 0], ["Li", "3b", 0, 0, 0.5], ["Tl", "6c", 0, 0, 0.2476], ["Cl", "6c", 0, 0, 0.3325], ["Cl", "18f", 0.0011, 0.369, 0.2258]], "relaxed_in": "r²SCAN+rVV10", "starting_structure": "a calculated one from the Alexandria database"}, "values": {"r²SCAN_gap_without_the_coupling_eV": 2.61, "r²SCAN_gap_with_the_coupling_eV": 2.6, "valence_top_at": "near k = (0, 0, 1.25)", "conduction_bottom_at": "Γ", "valence_spin_splitting_meV": 11, "valence_spin_splitting_coefficient_α_eV_Å": 0.1, "conduction_spin_splitting_meV": 0, "conduction_spin_splitting_coefficient_α_eV_Å": "under 0.05"}, "ground_state": {"method": "r²SCAN+rVV10", "program": "dft", "energy_above_hull_meV_per_atom": 65, "magnetic_order": "none"}, "notes_on_the_results": {"notes": ["Without the coupling, neither edge is a threefold level that lies clear of the other bands, so no split-off energy is given.", "Spins at the valence edge: the band's two branches lie 11 meV apart. The edge lies 0.054 Å⁻¹ from the zone-boundary point k = (0, 0, 1.5), where time reversal makes them meet, and 2.9 meV higher than the band there. Near that point they part by 2αk, with a linear coefficient α of 0.10 eV Å along [0 0 1] and next to nothing across it. The spins keep mostly to one axis, along [0 0 1]. Their component along it makes up 100% of their squared length, with each direction of k weighted by its splitting squared. Rashba's pattern makes up 0% of the spins' squared length, with the same weights.", "Spins at the conduction edge: the band's two branches lie within 1 meV of each other. Near Γ they have no splitting that is linear in k, or one with a coefficient under 0.05 eV Å. The fit gives about 0.007, which is too small to be resolved here."]}, "run_times": {"this_property": ["r²SCAN single point, 2 runs (12 atoms): 16 s (36 k-points) and 20 s (108 k-points) on 4 vCPUs (Intel Xeon).", "r²SCAN single point with band energies, 3 runs (12 atoms, 36 k-points): from 14 s (bands at 6 k-points) to 26 s (bands at 40 k-points) on 4 vCPUs (Intel Xeon), summing to 64 s.", "r²SCAN+SOC single point with band energies (12 atoms, 36 k-points, with a search for the band edges over many further k-points): 44 s on 16 vCPUs (Intel Xeon).", "Together these used 18 vCPU-minutes."]}}